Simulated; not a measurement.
{"formula": "Tl3Cu4USe6", "space_group": "P2_1/c", "property": "Bader charges", "method": {"name": "r²SCAN, with Bader's analysis of the density", "program": "our DFT code", "known_error": "In our tests on over 100 crystals, our DFT code's and VASP's mean charges of an element differed by 0.01 e in the median, and by about 0.3 e at most, in perchlorates, where our DFT code's match a calculation with all the electrons."}, "notes": ["A Bader charge is not an oxidation state: in a salt it's usually smaller, and in an alloy it also counts how the atoms share the space.", "Our own script averages the atoms' charges, and gives any maximum of the density on a bond between two like atoms of a non-metal or metalloid to those atoms.", "The values leave out spin–orbit coupling.", "The remaining notes are on the crystal's structure and ground state.", "A partly filled 5f shell has several states in r²SCAN, and a calculation can end in one that is up to 0.1 eV per atom above the lowest, with another gap and another ranking of the magnetic orders.", "The ground state's moments on uranium are the spins alone, without the orbital moments that spin–orbit coupling brings. The real moments on uranium, and their order, may be quite different, or they may vanish.", "r²SCAN puts the filled 5f levels of uranium too high and the empty ones too low, so the real gap may be much wider than r²SCAN's.", "r²SCAN can choose the wrong magnetic order, or give one to a crystal that really has none."], "caution": "The crystal's structure or ground state is in some doubt; see the notes after the results.", "structure": {"cell": {"a": 15.405, "b": 11.455, "c": 7.663, "beta": 94.29}, "sites": [["Tl", "4e", 0.2074, 0.1069, 0.6455], ["Tl", "4e", 0.2515, 0.7161, 0.053], ["Tl", "4e", 0.2897, 0.0903, 0.1096], ["Cu", "4e", 0.015, 0.5943, 0.0901], ["Cu", "4e", 0.0205, 0.7273, 0.815], ["Cu", "4e", 0.4922, 0.5986, 0.5825], ["Cu", "4e", 0.4932, 0.7249, 0.3036], ["U", "2a", 0, 0, 0], ["U", "2d", 0.5, 0, 0.5], ["Se", "4e", 0.077, 0.217, 0.9551], ["Se", "4e", 0.0971, 0.5413, 0.8262], ["Se", "4e", 0.1282, 0.6096, 0.3293], ["Se", "4e", 0.3789, 0.6194, 0.7854], ["Se", "4e", 0.4061, 0.5476, 0.2975], ["Se", "4e", 0.4118, 0.2127, 0.4386]], "relaxed_in": "r²SCAN", "starting_structure": "a measured one from the Crystallography Open Database"}, "values": {"mean_charges_e": {"Tl": 0.57, "Cu": 0.36, "U": 1.94, "Se": -0.85}, "mean_basin_volumes_Å3": {"Tl": 30.9, "Cu": 13.3, "U": 19.8, "Se": 28.6}}, "ground_state": {"method": "r²SCAN", "program": "our DFT code", "energy_above_hull_meV_per_atom": 0, "magnetic_order": "antiferromagnetic", "kind_of_order_is_decided_in_this_method": false}, "notes_on_the_results": {"notes": ["The remaining notes are on the crystal's structure and ground state.", "The magnetic order is undecided, since a search that included doubled cells couldn't be completed, and an order in one may lie lower.", "The ground state's band edges weren't searched for again with spin–orbit coupling, so its gap with that may be too wide."]}, "run_times": {"this_property": ["Our DFT code, r²SCAN single point with Bader charges (56 atoms, 36 k-points, spin-polarised): 27 min on 16 vCPUs (Intel Xeon)."]}}